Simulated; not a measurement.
{"material": "amorphous SiO₂/largely crystalline HfO₂ with an oxide layer of 50% Be and 50% Ti", "family": "dipole layers between amorphous silica and largely crystalline hafnia", "design": {"dopant": "Ti", "codopant": "Be", "share": 50}, "added_cations_1e14_per_cm2": {"Be": 3.63, "Ti": 3.63}, "method": "Learned potentials made this structure. NEP89 quenched the two films, and PET-MAD relaxed them, and then, with every mass set to 25 u, melted the middle of the stack at 5000 K, held it at 3200 K for 4.5 ps, cooled it to 1400 K in 9 ps and then to 100 K, and relaxed it. r²SCAN at 500 eV (PAW, Γ point, dipole correction) then relaxed it for up to 12 steps, towards 0.12 eV/Å. Atoms tagged 0 stayed where the potentials put them, and those tagged 2 moved as one body. The undoped stacks' and crystalline oxides' values were calculated beforehand in the DFT code, with the same PAW files. A threshold shift is the vacuum step of a blank, which is the same stack with a layer of HfO₂, less this stack's.", "check_against_measurements": "This method missed its check: for six elements, differences between mean shifts were 0.32 V off, where 0.25 was allowed and predicting no change gives 0.44. That supports a large change's direction, and not its size. The other quantities are unchecked. No measured shift was compared for Be. Measured with Ti alone, in other stacks: about +0.25 V for 1 nm of its oxide (Maeng et al., Applied Physics Letters 96, 082905, 2010).", "limits": "There is no silicon channel, gate metal or fixed charge, and the layer was put at the interface by hand. The potentials have no explicit long-range electrostatics. PET-MAD's energies favour large dipoles more than r²SCAN's do, so it probably exaggerates differences between layers. The slab's free faces can set its gap. The melt's height is fixed by an assumed volume for each oxide, which the added thickness mostly repeats.", "note": "This is one small glass. Its step scatters from glass to glass by 0.6 to 1.2 V, depending on the layer, so only the mean of many is a prediction. A state's shares are as the DFT code divides it among the atoms, and another division would give other shares.", "zero_of_the_shifts": "The blank only adds HfO₂ to HfO₂, which should shift nothing, yet its vacuum step lies 0.26 ± 0.05 V from that of the stack with no layer, for an unknown cause. So the zero of these shifts is unsure by about that much, and those from the blank were mostly more negative than the measured ones.", "threshold_shift_of_all_cells_V": {"mean": 0.081, "standard_error": 0.068, "cells": 128, "mean_from_the_stack_with_no_layer": 0.345}, "r2SCAN": {"vacuum_step_hafnia_less_silica_eV": -1.561, "slab_gap_eV": 3.171, "highest_filled_state_shares": {"O": 0.92, "Si": 0.0, "Hf": 0.04, "Be": 0.02, "Ti": 0.0}, "lowest_empty_state_shares": {"O": 0.19, "Si": 0.01, "Hf": 0.01, "Be": 0.0, "Ti": 0.78}, "threshold_shift_V": -0.438, "largest_force_left_eV_per_angstrom": 0.112, "dopants": {"Be": {"effective_coordination_number": 3.45, "oxygen_bond_angstrom": 1.597, "share_of_its_oxygens_on_Si": 0.29, "share_of_its_oxygens_on_Hf": 0.64}, "Ti": {"effective_coordination_number": 4.54, "oxygen_bond_angstrom": 1.875, "share_of_its_oxygens_on_Si": 0.18, "share_of_its_oxygens_on_Hf": 0.71}}, "Si_O_Si_bridges": 43, "oxygens_on_one_Si": 10, "O_O_bonds": 0}, "HSE06_on_that_structure": {"vacuum_step_hafnia_less_silica_eV": -1.658, "slab_gap_eV": 4.465}, "structure_from_the_learned_potentials": {"cell_angstrom": [10.5, 10.5, 28.0], "elements": "O O O O Si O O Si O O O Si O O Si O O Si O O O O O O O O O O Si O Si O Si O O Si O Si O O O O Si O Si O O Si O O Si Si Si O O Si O O O O O Si Si O Si Si O Si Si Si O O O O O O O O O O O Hf Hf O Hf Hf O O O O O O O O O O O O O Hf O Hf O Hf O O O Hf O O O O Hf O O O O O Hf O Hf O Hf Hf Hf Hf Hf Hf Hf Hf O O O Hf Hf O O Hf O O O Hf O Hf O Be Ti O Be Ti O O O Ti O O Ti O O O O O Be Be", "tags": "10111101010011110011001101001001100010001001010101010111000000010100100111211111222121211122212122222212121112221111221211211111212212222222111211111111111111111111", "positions_angstrom": [[0.973, 2.033, 9.651], [8.316, 8.392, 5.31], [4.558, 4.291, 11.916], [1.804, 0.577, 11.972], [0.967, 1.759, 12.948], [8.699, 5.143, 12.368], [6.318, 6.711, 5.132], [3.526, 4.753, 16.224], [1.421, 1.264, 5.386], [6.393, 0.638, 10.167], [6.534, 1.057, 5.81], [5.37, 5.598, 5.823], [4.856, 9.054, 10.094], [4.451, 5.178, 9.471], [8.959, 8.999, 12.665], [10.345, 2.382, 11.975], [9.181, 1.003, 5.452], [1.27, 0.757, 8.682], [8.043, 10.239, 12.129], [8.986, 1.145, 10.124], [0.269, 9.429, 5.586], [5.67, 9.144, 5.618], [8.293, 7.648, 12.089], [3.207, 7.368, 9.063], [2.613, 5.385, 7.426], [6.651, 5.828, 10.868], [7.86, 4.992, 7.988], [8.038, 2.604, 7.168], [5.077, 5.488, 10.947], [3.978, 0.631, 5.586], [2.709, 4.539, 6.042], [9.08, 6.2, 9.922], [3.706, 8.004, 10.485], [3.137, 3.019, 6.339], [5.168, 0.045, 7.884], [8.206, 8.943, 8.21], [1.095, 9.958, 9.636], [0.126, 0.5, 5.969], [1.202, 4.577, 5.45], [2.591, 0.856, 7.756], [3.492, 0.672, 15.527], [9.595, 8.329, 7.632], [6.825, 8.054, 5.893], [4.334, 6.872, 11.495], [2.78, 1.459, 6.255], [3.741, 0.872, 10.035], [8.992, 4.563, 5.648], [8.199, 6.212, 11.301], [10.44, 6.802, 5.658], [3.483, 3.203, 16.727], [10.389, 5.257, 6.131], [1.262, 9.657, 11.214], [3.793, 6.082, 8.267], [10.455, 9.192, 12.001], [9.441, 3.672, 9.775], [7.853, 0.086, 10.556], [3.939, 5.173, 5.154], [8.042, 10.459, 7.645], [7.034, 8.044, 7.522], [0.086, 0.824, 7.581], [4.993, 6.322, 7.224], [9.786, 8.22, 6.016], [7.77, 4.099, 6.638], [8.12, 9.149, 9.793], [9.235, 4.966, 8.857], [5.016, 0.068, 9.502], [6.305, 4.276, 5.98], [5.329, 0.082, 6.261], [10.041, 2.334, 10.386], [7.97, 1.132, 6.533], [10.423, 5.112, 7.765], [2.439, 8.581, 11.307], [7.228, 10.48, 18.477], [2.493, 9.124, 18.178], [5.799, 7.054, 22.814], [8.163, 8.753, 16.791], [1.878, 3.62, 18.896], [5.425, 1.345, 16.947], [7.629, 3.682, 15.714], [7.069, 6.7, 18.605], [8.562, 1.803, 21.052], [1.842, 8.8, 22.44], [4.428, 0.051, 21.341], [7.137, 3.48, 18.455], [9.676, 3.553, 21.341], [5.785, 5.209, 18.695], [5.84, 5.298, 20.858], [2.485, 1.437, 18.221], [6.097, 0.347, 14.462], [0.274, 9.412, 16.947], [8.241, 7.049, 22.867], [2.99, 0.05, 22.865], [3.313, 5.301, 21.053], [4.587, 3.388, 19.152], [0.549, 7.053, 22.812], [8.484, 6.476, 15.056], [5.799, 3.55, 22.816], [0.592, 8.799, 20.856], [2.99, 3.55, 22.868], [1.841, 5.3, 22.44], [8.241, 0.05, 22.865], [7.094, 8.8, 22.442], [4.249, 9.17, 13.325], [1.842, 1.798, 22.441], [4.43, 6.719, 19.189], [0.59, 5.301, 20.854], [4.632, 0.348, 19.272], [7.821, 8.449, 18.786], [10.123, 1.882, 17.023], [3.313, 1.802, 21.052], [8.564, 8.8, 21.052], [8.561, 5.302, 21.051], [3.362, 7.331, 17.62], [1.543, 7.088, 18.735], [5.961, 5.832, 13.762], [9.622, 7.612, 19.091], [8.24, 3.552, 22.868], [5.84, 1.792, 20.859], [6.569, 9.94, 16.301], [0.589, 1.792, 20.857], [4.911, 7.458, 14.204], [5.035, 8.997, 17.243], [7.092, 1.799, 22.443], [9.836, 0.098, 15.671], [7.707, 5.046, 14.081], [6.155, 1.65, 18.842], [0.652, 1.837, 18.79], [8.856, 3.484, 17.311], [4.427, 3.552, 21.345], [0.815, 5.229, 18.596], [2.99, 7.05, 22.866], [5.841, 8.798, 20.858], [9.848, 3.46, 19.215], [9.678, 0.052, 21.339], [7.093, 5.3, 22.443], [3.313, 8.801, 21.051], [0.55, 3.552, 22.81], [4.428, 7.052, 21.342], [5.8, 0.052, 22.814], [0.549, 0.051, 22.812], [2.072, 2.878, 13.261], [3.698, 0.012, 17.535], [9.071, 9.1, 14.302], [9.678, 7.051, 21.339], [3.6, 7.444, 15.615], [4.31, 2.102, 15.967], [0.604, 8.814, 18.649], [7.442, 2.87, 13.311], [3.192, 2.969, 18.338], [6.89, 2.175, 14.725], [0.354, 0.987, 14.215], [5.009, 2.7, 14.674], [6.498, 8.316, 15.006], [3.84, 3.472, 13.355], [2.344, 5.526, 17.044], [4.873, 5.427, 16.896], [4.385, 0.325, 13.911], [8.036, 0.947, 15.811], [4.138, 1.572, 12.575], [10.244, 10.492, 19.249], [9.97, 5.037, 17.172], [3.448, 4.805, 14.607], [3.284, 1.127, 11.406], [8.103, 7.906, 15.301]]}, "structure_after_r2SCAN": {"cell_angstrom": [10.5, 10.5, 28.0], "elements": "O O O O Si O O Si O O O Si O O Si O O Si O O O O O O O O O O Si O Si O Si O O Si O Si O O O O Si O Si O O Si O O Si Si Si O O Si O O O O O Si Si O Si Si O Si Si Si O O O O O O O O O O O Hf Hf O Hf Hf O O O O O O O O O O O O O Hf O Hf O Hf O O O Hf O O O O Hf O O O O O Hf O Hf O Hf Hf Hf Hf Hf Hf Hf Hf O O O Hf Hf O O Hf O O O Hf O Hf O Be Ti O Be Ti O O O Ti O O Ti O O O O O Be Be", "tags": "10111101010011110011001101001001100010001001010101010111000000010100100111211111222121211122212122222212121112221111221211211111212212222222111211111111111111111111", "positions_angstrom": [[0.989, 2.028, 9.653], [8.316, 8.392, 5.31], [4.662, 4.185, 11.844], [1.868, 0.534, 11.917], [1.076, 1.707, 12.908], [8.822, 5.072, 12.266], [6.318, 6.711, 5.132], [3.824, 4.585, 16.172], [1.421, 1.264, 5.386], [6.439, 0.617, 10.176], [6.534, 1.057, 5.81], [5.37, 5.598, 5.823], [4.944, 9.014, 10.098], [4.469, 5.152, 9.442], [9.042, 8.926, 12.622], [10.424, 2.364, 11.989], [9.181, 1.003, 5.452], [1.27, 0.757, 8.682], [8.114, 10.178, 12.136], [9.033, 1.125, 10.16], [0.269, 9.429, 5.586], [5.67, 9.144, 5.618], [8.324, 7.589, 12.074], [3.247, 7.367, 9.076], [2.613, 5.385, 7.426], [6.707, 5.768, 10.824], [7.86, 4.992, 7.988], [8.038, 2.604, 7.168], [5.134, 5.421, 10.902], [3.978, 0.631, 5.586], [2.709, 4.539, 6.042], [9.114, 6.219, 9.888], [3.788, 7.972, 10.493], [3.137, 3.019, 6.339], [5.168, 0.045, 7.884], [8.206, 8.943, 8.21], [1.136, 9.932, 9.601], [0.126, 0.5, 5.969], [1.202, 4.577, 5.45], [2.591, 0.856, 7.756], [3.746, 0.539, 15.474], [9.595, 8.329, 7.632], [6.825, 8.054, 5.893], [4.412, 6.809, 11.484], [2.78, 1.459, 6.255], [3.783, 0.82, 10.026], [8.992, 4.563, 5.648], [8.243, 6.168, 11.267], [10.44, 6.802, 5.658], [3.763, 3.035, 16.664], [10.389, 5.257, 6.131], [1.325, 9.61, 11.168], [3.793, 6.082, 8.267], [10.515, 9.12, 11.925], [9.448, 3.662, 9.771], [7.898, 0.062, 10.571], [3.939, 5.173, 5.154], [8.042, 10.459, 7.645], [7.034, 8.044, 7.522], [0.086, 0.824, 7.581], [4.993, 6.322, 7.224], [9.786, 8.22, 6.016], [7.77, 4.099, 6.638], [8.144, 9.135, 9.793], [9.235, 4.966, 8.857], [5.068, 0.036, 9.502], [6.305, 4.276, 5.98], [5.329, 0.082, 6.261], [10.066, 2.336, 10.403], [7.97, 1.132, 6.533], [10.423, 5.112, 7.765], [2.525, 8.566, 11.301], [7.524, 10.325, 18.382], [2.775, 8.973, 18.072], [6.149, 6.887, 22.719], [8.416, 8.58, 16.7], [2.174, 3.46, 18.815], [5.707, 1.194, 16.858], [7.95, 3.49, 15.591], [7.388, 6.554, 18.526], [8.911, 1.636, 20.957], [2.191, 8.632, 22.345], [4.778, -0.116, 21.246], [7.455, 3.334, 18.345], [10.025, 3.386, 21.246], [6.12, 5.048, 18.602], [6.19, 5.13, 20.763], [2.776, 1.276, 18.171], [6.31, 0.189, 14.382], [0.526, 9.223, 16.869], [8.591, 6.882, 22.772], [3.339, -0.117, 22.77], [3.662, 5.134, 20.958], [4.898, 3.226, 19.063], [0.898, 6.885, 22.717], [8.692, 6.31, 14.996], [6.149, 3.383, 22.721], [0.941, 8.632, 20.76], [3.339, 3.383, 22.773], [2.191, 5.133, 22.345], [8.59, -0.117, 22.77], [7.443, 8.632, 22.347], [4.436, 9.034, 13.267], [2.191, 1.631, 22.346], [4.761, 6.554, 19.099], [0.939, 5.134, 20.759], [4.954, 0.195, 19.181], [8.144, 8.3, 18.702], [10.388, 1.696, 16.937], [3.662, 1.635, 20.957], [8.913, 8.633, 20.956], [8.911, 5.134, 20.955], [3.677, 7.188, 17.557], [1.87, 6.93, 18.677], [6.166, 5.659, 13.679], [9.941, 7.429, 19.002], [8.59, 3.385, 22.773], [6.189, 1.625, 20.764], [6.821, 9.768, 16.21], [0.939, 1.624, 20.761], [5.136, 7.304, 14.095], [5.301, 8.838, 17.176], [7.442, 1.632, 22.348], [10.062, -0.069, 15.622], [7.915, 4.898, 14.011], [6.469, 1.502, 18.74], [0.941, 1.679, 18.696], [9.17, 3.333, 17.197], [4.776, 3.384, 21.25], [1.128, 5.076, 18.496], [3.339, 6.883, 22.771], [6.19, 8.631, 20.763], [10.152, 3.298, 19.112], [10.028, -0.116, 21.244], [7.442, 5.133, 22.348], [3.662, 8.633, 20.956], [0.899, 3.385, 22.715], [4.777, 6.885, 21.247], [6.149, -0.116, 22.719], [0.898, -0.116, 22.717], [2.211, 2.804, 13.202], [3.985, -0.132, 17.474], [9.241, 8.97, 14.245], [10.028, 6.884, 21.244], [3.898, 7.266, 15.552], [4.585, 1.946, 15.891], [0.911, 8.636, 18.562], [7.618, 2.708, 13.185], [3.488, 2.809, 18.274], [7.125, 2.008, 14.618], [0.512, 0.888, 14.166], [5.251, 2.566, 14.593], [6.718, 8.154, 14.914], [4.015, 3.331, 13.3], [2.664, 5.371, 17.003], [5.2, 5.226, 16.811], [4.591, 0.181, 13.85], [8.271, 0.771, 15.727], [4.262, 1.445, 12.54], [10.547, 10.328, 19.161], [10.298, 4.865, 17.057], [3.678, 4.645, 14.562], [3.348, 1.054, 11.399], [8.324, 7.744, 15.22]]}, "run_times": ["melt and quench of 2 cells with the learned potential PET-MAD, 64 runs (164 atoms): 2,217 to 6,527 s each on 4 vCPUs (AMD EPYC, Intel Xeon).", "r²SCAN relaxation, 128 runs (164 atoms): 104 to 839 s each on 16 vCPUs (AMD EPYC, Intel Xeon).", "HSE06 single point, 4 runs (164 atoms): 380 to 562 s each on 16 vCPUs (AMD EPYC)."]}